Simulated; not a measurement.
{"formula": "MgAu6Ge", "space_group": "P4/mmm", "property": "relaxed structure and formation energy", "method": {"name": "r²SCAN", "program": "dft", "known_error": "On alloys and other crystals with few anions or none in our tests, it missed measured formation enthalpies by 0.05 eV per atom and volumes by 1.5% on average. Its competing phases and elements may have used any of our builds. Put on one zero, their energies agreed within 0.13 meV per atom in nine of ten, but about one magnetic run in fifty ended in another state."}, "notes": ["A learned potential took the relaxation's first steps, and DFT finished it. No distortion of lower symmetry was looked for, except any that an order of spins or orbitals brings, so the crystal may be unstable against one.", "The values with spin–orbit coupling rest on a further run, with no atom moved. All the others leave it out.", "The hull is built from a list of measured and predicted phases of these elements, in the same method. Most of those were relaxed by a learned potential and then loosely by DFT, which in a few left the potential's cell as it was.", "In our tests the cohesive energies of 22 transition metals missed by 0.4 eV per atom on average, and a compound carries its elements' errors in proportion.", "The states at the Fermi level are averaged over about 0.1 eV.", "A label such as Au1 counts that element's sites, in the structure's order.", "The formation energy is relative to hcp Mg, fcc Au and diamond Ge.", "Our list of phases has no other structure of this formula, so none was compared."], "values": {"formation_energy_eV_per_atom": -0.108, "energy_above_hull_meV_per_atom": 102, "cohesive_energy_eV_per_atom": 3.37, "band_gap_eV": 0.0, "states_at_fermi_level_per_eV_per_atom": 0.33, "unenhanced_sommerfeld_coefficient_mJ_per_K2_per_mol_of_atoms": 0.78, "density_g_per_cm3": 15.1, "volume_Å3_per_atom": 17.57, "magnetic_order": "none", "formation_energy_with_spin_orbit_eV_per_atom": -0.107, "band_gap_with_spin_orbit_eV": 0.0, "states_at_fermi_level_with_spin_orbit_per_eV_per_atom": 0.35, "dimensions_of_bonding": 3, "is_polar": false, "nearest_neighbours_Å": {"Au–Au": 2.89, "Mg–Au": 2.89, "Au–Ge": 2.91}, "neighbours": {"Mg": "12 Au (8 at 2.89 and 4 at 2.91 Å) [cuboctahedron]", "Au1": "8 Au at 2.89 Å and 4 Mg at 2.91 Å [cuboctahedron]", "Au2": "4 Ge at 2.91 Å and 8 Au at 2.96 Å [cuboctahedron]", "Au3": "2 Mg at 2.89 Å, 8 Au (2 at 2.89, 4 at 2.91 and 2 at 2.96 Å) and 2 Ge at 2.96 Å [cuboctahedron]", "Ge": "12 Au (4 at 2.91 and 8 at 2.96 Å) [cuboctahedron]"}, "lowest_mixture_of_other_formulas": [{"formula": "Mg2Au9", "space_group": "C2/m", "share_of_atoms": 0.5, "formation_energy_eV_per_atom": -0.304, "structure_is_by_analogy": true}, {"formula": "MgAu10", "space_group": "C2/m", "share_of_atoms": 0.375, "formation_energy_eV_per_atom": -0.155, "structure_is_by_analogy": true}, {"formula": "Ge", "share_of_atoms": 0.125}], "energy_above_that_mixture_meV_per_atom": 102}, "structure": {"cell": {"a": 4.109, "c": 8.327}, "sites": [["Mg", "1a", 0, 0, 0], ["Au", "1c", 0.5, 0.5, 0], ["Au", "1d", 0.5, 0.5, 0.5], ["Au", "4i", 0, 0.5, 0.2448], ["Ge", "1b", 0, 0, 0.5]], "relaxed_in": "r²SCAN", "before_relaxation": {"source": "a calculated one from the Alexandria database", "space_group": "P4/mmm", "cell": {"a": 4.123, "c": 8.546}, "sites": [["Mg", "1a", 0, 0, 0], ["Au", "1c", 0.5, 0.5, 0], ["Au", "1d", 0.5, 0.5, 0.5], ["Au", "4i", 0, 0.5, 0.2448], ["Ge", "1b", 0, 0, 0.5]]}}, "notes_on_the_results": {"notes": ["No lower state came from starting with parallel or opposed spins."]}, "run_times": {"relaxation_and_ground_state": ["The learned potential PET-MAD, first guess at the structure, which DFT may not use (8 atoms): 10 s on 4 vCPUs (Intel Xeon).", "r²SCAN single point, 11 runs: from 7 s (8 atoms, 216 k-points, light settings) to 43 s (16 atoms, 144 k-points, spin-polarised, light settings) on 4 vCPUs (Intel Xeon), summing to 3.3 min.", "r²SCAN single point (16 atoms, 144 k-points, spin-polarised, light settings): 10 s on 16 vCPUs (AMD EPYC).", "r²SCAN relaxation (8 atoms, 294 k-points, 7 steps): 30 s on 4 vCPUs (Intel Xeon).", "r²SCAN relaxation (8 atoms, 576 k-points, 6 steps): 14 s on 16 vCPUs (Intel Xeon).", "r²SCAN single point with band energies (8 atoms, 294 k-points, bands at 160 k-points): 40 s on 4 vCPUs (Intel Xeon).", "r²SCAN single point with density of states (8 atoms, 128 k-points, 1,024-point k-mesh for the density of states): 30 s on 4 vCPUs (Intel Xeon).", "r²SCAN+SOC single point with density of states (8 atoms, 128 k-points, 1,024-point k-mesh for the density of states): 11 s on 16 vCPUs (AMD EPYC).", "Together these used 30 vCPU-minutes."]}}